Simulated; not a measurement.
{"formula": "CdZn4Te4Se", "space_group": "Imm2", "property": "band gap under pressure", "method": {"name": "r²SCAN+rVV10, from cells of slightly less and more volume with the shape and atoms relaxed, at 0 K", "program": "dft", "known_error": "In our tests of r²SCAN on nine mostly stiff crystals without moments, the gap's dE/d ln V was on average 1.0 eV from the measured one and its dE/dP 7 meV per GPa, though a soft crystal's error per GPa can be many times that."}, "notes": ["The slopes leave out spin–orbit coupling, which can change them.", "The remaining notes are on the crystal's structure and ground state.", "The gap in r²SCAN+rVV10 is typically 20 to 30% too narrow, by our tests.", "With spin–orbit coupling a gap in r²SCAN+rVV10 is usually too narrow, so it needn't be nearer the real one than the gap without."], "values": {"gap_slope_with_pressure_meV_per_GPa": 78.6, "gap_slope_with_log_volume_eV": -4.14, "least_direct_gap_slope_with_log_volume_eV": -4.14, "hydrostatic_bulk_modulus_GPa": 52.6}, "structure": {"cell": {"a": 4.304, "b": 21.422, "c": 6.096}, "sites": [["Cd", "2a", 0, 0, 0], ["Zn", "4d", 0, 0.2029, 0.0339], ["Zn", "4d", 0, 0.4031, 0.0316], ["Te", "4d", 0, 0.1029, 0.2847], ["Te", "4d", 0, 0.3027, 0.2849], ["Se", "2b", 0, 0.5, 0.246]], "relaxed_in": "r²SCAN+rVV10", "starting_structure": "a calculated one, made by putting other elements into a structure from the Materials Project or the Crystallography Open Database and relaxing it with the learned potential PET-OMat"}, "ground_state": {"method": "r²SCAN+rVV10", "program": "dft", "energy_above_hull_meV_per_atom": 13, "band_gap_eV": 1.56, "band_gap_with_spin_orbit_eV": 1.33, "magnetic_order": "none"}, "notes_on_the_results": {"notes": ["With 2% less and more volume (steps of 0.02 in ln V), and the shape and atoms relaxed, the pressure changes by +1.10 and −1.01 GPa, which is a bulk modulus of 52.6 GPa. Each 1% of volume changes a by 0.34%, b by 0.34% and c by 0.32%.", "The r²SCAN+rVV10 gap changes by +83 meV when squeezed and by −83 meV when stretched, so dE/d ln V is −4.14 eV and dE/dP is 78.6 meV per GPa.", "The gap stays direct, so the least direct gap has nearly the same slope."]}, "run_times": {"this_property": ["r²SCAN+rVV10 relaxation in a fixed cell, 6 runs (10 atoms, 200 k-points): from 27 s (1 step) to 78 s (5 steps) on 16 vCPUs (AMD EPYC), summing to 5.5 min.", "r²SCAN+rVV10 single point with band energies, 3 runs (10 atoms, 36 k-points): from 42 s to 44 s (both of those: bands at 32 k-points) on 4 vCPUs (AMD EPYC), summing to 2.2 min.", "Together these used 97 vCPU-minutes."]}}